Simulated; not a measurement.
{"series": "Guests put into the same voids of amorphous Ru₃₇Ta₃₇N₂₆, in which only the guest changes", "guest": "Cu", "host": "amorphous Ru₃₇Ta₃₇N₂₆", "what": "One extra Cu atom, put in turn into each cell's roomiest void and the roomiest that lies 4.5 Å or more from that, and the lowest way that was found out of the place in which it comes to rest. That can be the site of a host atom, which it has pushed away. These are single hops, often uphill or with neighbours moving too, and not a path across the film.", "method": "Plane-wave PAW DFT in our DFT code, in neutral cells at the host's own lattice, with a Gaussian smearing of 0.1 eV and no vibrational terms. r²SCAN relaxed the atoms to about 0.025 eV/Å, and ran climbing-image elastic bands to 0.06, at the one k-point (¼, ¼, ¼) and without the program's default test that a top has only one unstable direction. Its energies are single points with a search for lower electronic states, on a shifted 2×2×2 mesh, with a smooth cutoff centred on 510 eV, and are extrapolated to no smearing. PBEsol and RPBE have the same structures, scaled to the host's volume in that functional, with no relaxation or search of their own, so a very low barrier can come out negative. They start from r²SCAN's state, or for a foreign guest from V to Ni afresh, with a moment on it.", "search": "The learned potential PET-MAD-S 1.6 let the guest fall, up to six times, to any lower state that it found within 2 Å or behind a barrier under 0.3 eV. It then pulled it in up to 16 directions until it rested in a well 2 Å or more away, and relaxed up to six of those paths. r²SCAN ran up to four of the lowest. From r²SCAN's start, the learned potential PET-MAD then made bands to up to 32 points around the guest, and r²SCAN ran up to three of the lowest. Where r²SCAN met a lower start, both searches proposed again from there, for up to six rounds in all. r²SCAN's lowest band from the last start that moves the guest 1.8 Å or more is given, with any that ends in a well preferred. In 1 of the voids a like guest's result pointed to a much lower path or site, so its path, or its whole structure with this guest in its place, was tried too, with more rounds from any lower start. ", "definitions": "The solution energy is the cell's with the guest, less the host's and that of an atom of the guest's element. Where the host relaxed to a lower state once the guest was taken out, that state is the reference (host_settled_by_eV). The barrier is the path's top over its start, and the top over the element is the sum of those two. Any settling of the glass along the path counts in its top and end. Where the guest's resting place includes the chief moves of a still lower state, which the same cell reached once a guest was taken out in another run, that one is the reference (host_settled_in_another_run_by_eV). An element's reference is its crystal, relaxed in each functional: face-centred cubic Cu. A rate is (kT/h) exp(−barrier/kT), with that prefactor assumed, for a guest that is already at the start. It ignores the hop back, and so is no rate of diffusion. Neighbours lie within 0.45 Å of the sum of the two covalent radii. Charges and volumes are Bader's, and are null where the program warned of unstable basins at or beside the guest, and for Be, whose charges proved erratic. Moments are Hirshfeld's, and in a host that is otherwise no magnet a small one on the cell alone may be an artefact. atoms_near lists those within 3.6 Å of the guest, by their x, y and z from it in Å. band is at the one k-point, and gives each image's distance of the guest from its start in Å, and its energy in eV. Of the other bands, an unfinished one was usually stopped as too high, so its top is no saddle, and one to no well ends under 0.05 eV below its top. band's_warnings are the program's own codes. estimated_change_at_a_relaxed_volume_eV comes from the pressures and the bulk modulus, and isn't included in any value.", "lab_check": "This missed its check. It rests on three loose measurements of Cu's activation energy, with a mark of 25% on average. The last probably includes the energy of solution, and our mean top over the element is 58% under it. We found no value that we could use for amorphous Ta–N, Ta–Si–N, Ti–Si–N, W–N or a carbide. In 32 scored cases in metallic glasses the same barrier was on average 53% off, and too low in all. So these single hops' barriers and rates shouldn't be taken for those of long-range diffusion. No solution energy was checked.", "known_errors": "Sites differ, so in nitrides and carbides a case's mean solution energy has a standard error of about 0.24 eV (34% of its typical size), and its mean barrier one of 0.23 eV (18%). In other hosts those are 0.16 eV (26%) and 0.18 eV (16%). A missed path leaves a barrier too high, and a missed site leaves a solution energy too high and usually its barrier too low. A settling of the glass that no run exposed counts as binding, and leaves a solution energy too low. The later rounds of the search lowered the first round's top by over 0.1 eV in 161 of 791 voids. In 5% of hops the motion across the top is chiefly the host's, so the barrier of the guest's own step may differ. In 15 cases, a search twice as hard from another seed moved 90 solution energies by a mean of 0.24 eV (31% of their mean size): 22 down and 14 up by over 0.1 eV, and at worst by 2.0. It moved 88 barriers by a mean of 0.29 eV (22% of their mean size): 22 down and 24 up by over 0.1 eV, and at worst by 2.5. It moved those 15 cases' mean barriers by a mean of 0.16 eV (12% of their mean size). Going from the one k-point to the mesh moved 1309 barriers of voids and vacancies by a mean of 0.05 eV (5% of their mean size), and a 3×3×3 mesh then moved 16 voids' barriers by a mean of 0.02 eV (1% of their mean size). VASP's r²SCAN, on the same structures, differed from 23 barriers by a mean of 0.005 eV (0.5% of their mean size). The test of a top's order left 13 voids' barriers unchanged, 12 of them in metallic glasses. Three more, in trial cells of nitrides, gave no comparison, as the repeat found a lower start. No larger cell was tried.", "the_host": {"cells": "3 periodic cells with no surface, chosen from four or five for a low energy and no strong Bragg peak, though so small a cell can be partly ordered or demixed. Learned potentials quenched them from the melt (NEP89, under 1 GPa, at about 40 and 100 K/ps), with springs to keep hot anions from pairing. The learned PET-MAD-S 1.6 annealed each briefly and kept whichever of 540 or more local disturbances, swaps of unlike atoms among them, lowered it, and r²SCAN relaxed it to about zero stress. Such a glass can still settle further, and a deposited film can be more porous, less pure or crystalline.", "atoms_in_a_cell": {"N": 28, "Ru": 40, "Ta": 40}, "in_r²SCAN_without_spin": {"density_g_cm3": 13.24, "one_cell's_rough_bulk_modulus_GPa": 230, "states_at_the_Fermi_level_per_eV_and_atom": 0.48, "mean_Bader_charges_e": {"N": -1.59, "Ru": -0.57, "Ta": 1.68}}}, "over_the_voids": {"solution_energy_eV": {"count": 6, "mean": {"PBEsol": 1.06, "RPBE": 1.21}, "r²SCAN's_range": [2.13], "r²SCAN's_standard_error": 0.22, "methods'_agreement_beyond_0.05_eV": {"on_each_member's_sign": {"agree": 6, "disagree": 0}, "on_each_pair's_order": {"agree": 14, "disagree": 1}}}, "barrier_eV": {"count": 6, "mean": {"r²SCAN": 0.99, "PBEsol": 0.95, "RPBE": 1.0}, "r²SCAN's_range": [0.38], "r²SCAN's_standard_error": 0.22, "methods'_agreement_beyond_0.05_eV": {"on_each_member's_sign": {"agree": 6, "disagree": 0}, "on_each_pair's_order": {"agree": 12, "disagree": 0, "too_close_to_tell": 3}}}, "top_over_the_element_eV": {"count": 6, "mean": {"r²SCAN": 2.23, "PBEsol": 2.0, "RPBE": 2.21}, "r²SCAN's_range": [2.89], "r²SCAN's_standard_error": 0.25, "methods'_agreement_beyond_0.05_eV": {"on_each_member's_sign": {"agree": 6, "disagree": 0}, "on_each_pair's_order": {"agree": 12, "disagree": 2, "too_close_to_tell": 1}}}}, "voids": [{"cell": 1, "solution_energy_eV": {"r²SCAN": 0.93, "PBEsol": 0.92, "RPBE": 0.79}, "end_over_start_eV": {"PBEsol": 0.42, "RPBE": 0.64}, "log10_of_the_hop's_rate_per_s": {"100 °C": {"r²SCAN": -9.9, "PBEsol": -9.1, "RPBE": -7.7, "spread": 2.2}, "400 °C": {"r²SCAN": 0.5, "PBEsol": 0.9, "RPBE": 1.7, "spread": 1.2}}, "host_settled_in_another_run_by_eV": {"r²SCAN": 0.14}, "in_r²SCAN": {"start's_distance_from_the_void_Å": 0.7, "at_the_start": {"neighbours": {"N": {"count": 2, "shortest_Å": 1.95, "mean_Å": 1.95}, "Ru": {"count": 5, "shortest_Å": 2.39, "mean_Å": 2.69}, "Ta": {"count": 4, "shortest_Å": 2.55, "mean_Å": 2.91}}, "charge_e": 0.23, "volume_Å³": 10.7, "moment_μB": 0.0}, "host_atoms_displaced_over_1_Å_at_the_start": {}, "rise_in_the_cell's_pressure_on_insertion_GPa": 3.18, "estimated_change_at_a_relaxed_volume_eV": {"solution_energy": -0.16, "barrier": -0.04}, "at_the_top": {"neighbours": {"N": {"count": 1, "shortest_Å": 1.89, "mean_Å": 1.89}, "Ru": {"count": 3, "shortest_Å": 2.37, "mean_Å": 2.61}, "Ta": {"count": 4, "shortest_Å": 2.39, "mean_Å": 2.79}}, "charge_e": -0.08, "volume_Å³": 12.6, "moment_μB": 0.0}, "moving_most_across_the_top": "the guest", "at_the_end": {"neighbours": {"Ru": {"count": 5, "shortest_Å": 2.46, "mean_Å": 2.56}, "Ta": {"count": 5, "shortest_Å": 2.52, "mean_Å": 2.74}}, "charge_e": -0.57, "volume_Å³": 12.7, "moment_μB": 0.0}, "jump_Å": 3.0, "neighbours_left_behind": 7, "other_atoms_that_moved_over_1_Å": ["Ru 2.1"], "band": [[0.0, 0.0], [0.1, 0.22], [0.1, 0.42], [0.2, 0.7], [0.7, 1.29], [1.4, 1.75], [2.1, 1.25], [2.6, 0.93], [2.8, 0.73], [3.0, 0.83], [3.0, 0.72]], "other_bands'_tops_eV": ["1.75", "1.51 (to no well)", "1.89 (unfinished)", "1.94 (unfinished)", "2.44 (unfinished)", "2.87 (unfinished)"], "moved_with_spin": false, "rise_in_the_cell's_pressure_from_start_to_top_GPa": 0.31}}, {"cell": 1, "solution_energy_eV": {"r²SCAN": 2.13, "PBEsol": 1.9, "RPBE": 2.09}, "barrier_eV": {"r²SCAN": 0.76, "PBEsol": 0.84, "RPBE": 0.74}, "top_over_the_element_eV": {"r²SCAN": 2.89, "PBEsol": 2.74, "RPBE": 2.84}, "end_over_start_eV": {"r²SCAN": 0.51, "RPBE": 0.4}, "log10_of_the_hop's_rate_per_s": {"100 °C": {"r²SCAN": 2.7, "PBEsol": 1.6, "RPBE": 2.8, "spread": 1.2}, "400 °C": {"r²SCAN": 7.5, "PBEsol": 6.9, "RPBE": 7.6, "spread": 0.7}}, "in_r²SCAN": {"start's_distance_from_the_void_Å": 0.1, "at_the_start": {"neighbours": {"N": {"count": 2, "shortest_Å": 1.9, "mean_Å": 1.9}, "Ta": {"count": 7, "shortest_Å": 2.5, "mean_Å": 2.68}}, "charge_e": -0.07, "volume_Å³": 11.3, "moment_μB": 0.0}, "host_atoms_displaced_over_1_Å_at_the_start": {}, "rise_in_the_cell's_pressure_on_insertion_GPa": 1.91, "estimated_change_at_a_relaxed_volume_eV": {"solution_energy": -0.06, "barrier": -0.03}, "at_the_top": {"neighbours": {"N": {"count": 3, "shortest_Å": 1.83, "mean_Å": 1.97}, "Ta": {"count": 7, "shortest_Å": 2.39, "mean_Å": 2.8}}, "charge_e": 0.23, "volume_Å³": 10.6, "moment_μB": 0.0, "atoms_near": "N 0.74 -0.26 -1.66; N -0.20 0.41 1.81; N -1.41 -1.71 -0.04; Ta -2.24 0.07 0.83; Ta 2.23 0.90 -0.57; Ta 1.28 -1.47 1.72; Ta -1.09 -1.15 -2.08; Ta -0.43 2.68 0.66; N 0.74 2.45 -1.13; N 2.84 -1.19 0.04; N -2.43 2.18 0.22; Ta 1.41 1.47 2.63; Ta 2.28 -1.58 -2.02; N 0.83 -3.34 0.40; Ta -2.45 1.77 -1.78"}, "moving_most_across_the_top": "the guest", "at_the_end": {"neighbours": {"N": {"count": 3, "shortest_Å": 1.96, "mean_Å": 1.98}, "Ta": {"count": 7, "shortest_Å": 2.48, "mean_Å": 2.86}}, "charge_e": 0.35, "volume_Å³": 10.9, "moment_μB": 0.0}, "jump_Å": 2.3, "neighbours_left_behind": 4, "other_atoms_that_moved_over_1_Å": ["Ta 1.2"], "band": [[0.0, 0.0], [0.5, 0.29], [1.2, 0.72], [1.6, 0.85], [1.9, 0.66], [2.1, 0.56], [2.3, 0.5]], "other_bands'_tops_eV": ["0.85", "0.85", "0.85", "1.05 (unfinished)", "1.37 (unfinished)"], "moved_with_spin": false, "rise_in_the_cell's_pressure_from_start_to_top_GPa": 0.38}}, {"cell": 2, "barrier_eV": {"PBEsol": 0.57, "RPBE": 0.79}, "end_over_start_eV": {"PBEsol": 0.11, "RPBE": 0.37}, "log10_of_the_hop's_rate_per_s": {"100 °C": {"r²SCAN": 4.5, "PBEsol": 5.1, "RPBE": 2.2, "spread": 2.9}, "400 °C": {"r²SCAN": 8.5, "PBEsol": 8.8, "RPBE": 7.2, "spread": 1.6}}, "in_r²SCAN": {"start's_distance_from_the_void_Å": 1.5, "at_the_start": {"neighbours": {"N": {"count": 1, "shortest_Å": 2.04, "mean_Å": 2.04}, "Ru": {"count": 1, "shortest_Å": 2.77, "mean_Å": 2.77}, "Ta": {"count": 6, "shortest_Å": 2.53, "mean_Å": 2.82}}, "charge_e": -0.22, "volume_Å³": 15.8, "moment_μB": 0.0}, "host_atoms_displaced_over_1_Å_at_the_start": {}, "rise_in_the_cell's_pressure_on_insertion_GPa": 0.54, "estimated_change_at_a_relaxed_volume_eV": {"solution_energy": -0.01, "barrier": 0.0}, "at_the_top": {"neighbours": {"N": {"count": 3, "shortest_Å": 1.89, "mean_Å": 2.03}, "Ru": {"count": 1, "shortest_Å": 3.16, "mean_Å": 3.16}, "Ta": {"count": 5, "shortest_Å": 2.6, "mean_Å": 2.77}}, "charge_e": 0.43, "volume_Å³": 12.4, "moment_μB": 0.0, "atoms_near": "N -1.35 1.29 -0.31; N 1.30 -1.37 0.49; N 0.85 0.28 -2.08; Ta -1.23 0.11 -2.29; N -0.91 -1.34 2.05; Ta 1.01 -0.46 2.37; Ta 1.32 -1.70 -1.49; Ta -1.00 2.16 1.51; N 0.78 1.62 2.47; Ru -1.85 -2.40 -0.89; N -2.85 -0.68 -1.22; Ta 0.06 -3.06 0.91; Ta 1.15 2.27 -2.44"}, "moving_most_across_the_top": "the guest", "at_the_end": {"neighbours": {"N": {"count": 2, "shortest_Å": 1.92, "mean_Å": 1.92}, "Ru": {"count": 1, "shortest_Å": 2.57, "mean_Å": 2.57}, "Ta": {"count": 7, "shortest_Å": 2.73, "mean_Å": 2.87}}, "charge_e": 0.31, "volume_Å³": 11.7, "moment_μB": 0.0}, "jump_Å": 3.64, "neighbours_left_behind": 6, "other_atoms_that_moved_over_1_Å": [], "band": [[0.0, 0.0], [0.6, 0.18], [1.2, 0.39], [1.8, 0.58], [2.2, 0.61], [2.8, 0.64], [3.3, 0.4], [3.6, 0.2]], "other_bands'_tops_eV": ["0.64"], "moved_with_spin": false, "rise_in_the_cell's_pressure_from_start_to_top_GPa": 0.11}}, {"cell": 2, "doubts": ["Some of these results are doubtful; see the notes after them."], "solution_energy_eV": {"r²SCAN": 1.37, "PBEsol": 1.07, "RPBE": 1.3}, "barrier_eV": {"r²SCAN": 0.38, "PBEsol": 0.4}, "top_over_the_element_eV": {"r²SCAN": 1.75, "PBEsol": 1.47, "RPBE": 1.89}, "end_over_start_eV": {"r²SCAN": 0.24, "RPBE": 0.49}, "log10_of_the_hop's_rate_per_s": {"100 °C": {"r²SCAN": 7.8, "PBEsol": 7.5, "RPBE": 4.9, "spread": 2.9}, "400 °C": {"r²SCAN": 10.3, "PBEsol": 10.2, "RPBE": 8.7, "spread": 1.6}}, "in_r²SCAN": {"start's_distance_from_the_void_Å": 2.5, "at_the_start": {"neighbours": {"N": {"count": 2, "shortest_Å": 1.99, "mean_Å": 2.16}, "Ru": {"count": 3, "shortest_Å": 2.57, "mean_Å": 2.84}, "Ta": {"count": 5, "shortest_Å": 2.48, "mean_Å": 2.61}}, "charge_e": -0.1, "volume_Å³": 11.7, "moment_μB": 0.0}, "host_atoms_displaced_over_1_Å_at_the_start": {}, "rise_in_the_cell's_pressure_on_insertion_GPa": 1.17, "estimated_change_at_a_relaxed_volume_eV": {"solution_energy": -0.03, "barrier": 0.03}, "at_the_top": {"neighbours": {"N": {"count": 5, "shortest_Å": 2.01, "mean_Å": 2.18}, "Ta": {"count": 6, "shortest_Å": 2.61, "mean_Å": 2.83}}, "charge_e": 0.57, "volume_Å³": 10.4, "moment_μB": 0.0}, "moving_most_across_the_top": "N, 4.6 Å from the guest", "at_the_end": {"neighbours": {"N": {"count": 4, "shortest_Å": 1.99, "mean_Å": 2.12}, "Ta": {"count": 6, "shortest_Å": 2.63, "mean_Å": 2.86}}, "charge_e": 0.56, "volume_Å³": 10.6, "moment_μB": 0.0}, "jump_Å": 1.85, "neighbours_left_behind": 4, "other_atoms_that_moved_over_1_Å": ["N 1.2"], "band": [[0.0, 0.0], [0.1, 0.07], [0.3, 0.22], [0.7, 0.35], [1.1, 0.33], [1.6, 0.19], [1.7, 0.23], [1.8, 0.47], [1.9, 0.37]], "other_bands'_tops_eV": ["0.47", "1.12", "2.23", "1.46 (unfinished)", "1.50 (unfinished)", "1.99 (unfinished)"], "proposed_paths_that_gave_no_band": 1, "moved_with_spin": false, "rise_in_the_cell's_pressure_from_start_to_top_GPa": -0.9}, "notes_on_the_results": {"doubts": ["The motion across the top is chiefly that of other atoms, so the barrier of the hopping atom's own step may differ."]}}, {"cell": 3, "solution_energy_eV": {"RPBE": 1.58}, "barrier_eV": {"RPBE": 0.84}, "top_over_the_element_eV": {"PBEsol": 2.14, "RPBE": 2.42}, "end_over_start_eV": {"PBEsol": 0.27, "RPBE": 0.21}, "log10_of_the_hop's_rate_per_s": {"100 °C": {"r²SCAN": 0.7, "PBEsol": 0.7, "RPBE": 1.5, "spread": 0.8}, "400 °C": {"r²SCAN": 6.4, "PBEsol": 6.4, "RPBE": 6.8, "spread": 0.4}}, "in_r²SCAN": {"start's_distance_from_the_void_Å": 1.0, "at_the_start": {"neighbours": {"N": {"count": 3, "shortest_Å": 1.9, "mean_Å": 2.04}, "Ru": {"count": 1, "shortest_Å": 2.73, "mean_Å": 2.73}, "Ta": {"count": 7, "shortest_Å": 2.55, "mean_Å": 2.88}}, "charge_e": 0.44, "volume_Å³": 10.2, "moment_μB": 0.0}, "host_atoms_displaced_over_1_Å_at_the_start": {}, "rise_in_the_cell's_pressure_on_insertion_GPa": 1.14, "estimated_change_at_a_relaxed_volume_eV": {"solution_energy": -0.02, "barrier": -0.01}, "at_the_top": {"neighbours": {"N": {"count": 3, "shortest_Å": 1.86, "mean_Å": 2.09}, "Ru": {"count": 1, "shortest_Å": 2.51, "mean_Å": 2.51}, "Ta": {"count": 6, "shortest_Å": 2.46, "mean_Å": 2.87}}, "charge_e": 0.38, "volume_Å³": 10.5, "moment_μB": 0.0, "atoms_near": "N -0.36 -1.81 0.23; N 0.91 1.08 -1.37; N -0.29 2.19 1.00; Ta 1.64 1.64 0.82; Ru -0.54 0.01 -2.45; Ta -2.26 -1.07 -0.44; Ta 1.79 -1.90 0.50; N 1.83 -0.06 1.95; Ta -0.81 2.42 -1.12; N -2.63 0.33 0.99; N -0.86 -0.11 2.93; Ta -1.76 1.72 2.31; Ta 2.95 0.50 -1.59; Ta -0.28 -3.27 -1.29"}, "moving_most_across_the_top": "the guest", "at_the_end": {"neighbours": {"N": {"count": 2, "shortest_Å": 1.89, "mean_Å": 1.9}, "Ru": {"count": 2, "shortest_Å": 2.38, "mean_Å": 2.64}, "Ta": {"count": 6, "shortest_Å": 2.5, "mean_Å": 2.76}}, "charge_e": 0.01, "volume_Å³": 11.7, "moment_μB": 0.0}, "jump_Å": 2.29, "neighbours_left_behind": 7, "other_atoms_that_moved_over_1_Å": [], "band": [[0.0, 0.0], [0.2, 0.3], [0.7, 0.42], [1.1, 0.68], [1.5, 0.98], [2.0, 0.61], [2.3, 0.27]], "other_bands'_tops_eV": ["0.98", "1.12 (unfinished)", "1.69 (unfinished)"], "moved_with_spin": false, "rise_in_the_cell's_pressure_from_start_to_top_GPa": 0.21}}, {"cell": 3, "solution_energy_eV": {"r²SCAN": 0.89, "PBEsol": 0.79, "RPBE": 0.87}, "barrier_eV": {"r²SCAN": 1.59, "PBEsol": 1.33, "RPBE": 1.5}, "top_over_the_element_eV": {"r²SCAN": 2.48, "PBEsol": 2.12, "RPBE": 2.38}, "end_over_start_eV": {"r²SCAN": 0.94, "PBEsol": 0.88, "RPBE": 1.0}, "log10_of_the_hop's_rate_per_s": {"100 °C": {"r²SCAN": -8.5, "PBEsol": -5.1, "RPBE": -7.4, "spread": 3.4}, "400 °C": {"r²SCAN": 1.3, "PBEsol": 3.2, "RPBE": 1.9, "spread": 1.9}}, "in_r²SCAN": {"start's_distance_from_the_void_Å": 0.6, "at_the_start": {"neighbours": {"Ru": {"count": 2, "shortest_Å": 2.39, "mean_Å": 2.42}, "Ta": {"count": 7, "shortest_Å": 2.46, "mean_Å": 2.74}}, "charge_e": -0.67, "volume_Å³": 13.1, "moment_μB": 0.0}, "host_atoms_displaced_over_1_Å_at_the_start": {"N": 1}, "rise_in_the_cell's_pressure_on_insertion_GPa": 2.15, "estimated_change_at_a_relaxed_volume_eV": {"solution_energy": -0.09, "barrier": 0.01}, "at_the_top": {"neighbours": {"N": {"count": 1, "shortest_Å": 1.96, "mean_Å": 1.96}, "Ru": {"count": 3, "shortest_Å": 2.34, "mean_Å": 2.75}, "Ta": {"count": 6, "shortest_Å": 2.51, "mean_Å": 2.74}}, "charge_e": -0.28, "volume_Å³": 12.3, "moment_μB": 0.0}, "moving_most_across_the_top": "the guest", "at_the_end": {"neighbours": {"N": {"count": 1, "shortest_Å": 1.92, "mean_Å": 1.92}, "Ru": {"count": 3, "shortest_Å": 2.36, "mean_Å": 2.56}, "Ta": {"count": 7, "shortest_Å": 2.6, "mean_Å": 3.04}}, "charge_e": -0.03, "volume_Å³": 12.6, "moment_μB": 0.0}, "jump_Å": 2.11, "neighbours_left_behind": 3, "other_atoms_that_moved_over_1_Å": ["Ta 1.7"], "band": [[0.0, 0.0], [0.0, -0.02], [0.2, 0.25], [0.5, 1.16], [1.1, 1.48], [1.5, 1.15], [2.1, 0.74]], "band's_warnings": ["neb_end_point"], "other_bands'_tops_eV": ["1.58", "1.58", "2.88 (unfinished)"], "moved_with_spin": false, "rise_in_the_cell's_pressure_from_start_to_top_GPa": -0.16}}], "run_times": ["a search for paths on the learned potential PET-MAD-S 1.6 (109 atoms): 1,610 s on 16 vCPUs (AMD EPYC).", "r²SCAN relaxations and elastic bands in our DFT code, for a guest in a void, 14 runs (109 atoms): 35 to 183 s each on one H200.", "searches for saddles and their ends with the learned potential PET-MAD, and not DFT, 7 runs (109 atoms): 737 to 3,590 s each on 16 vCPUs (AMD EPYC, Intel Xeon).", "a search for paths on the learned potential PET-MAD-S 1.6 (109 atoms): 1,084 s on 4 vCPUs (Intel Xeon).", "searches for lower electronic states, and single points in r²SCAN, PBEsol and RPBE, in our DFT code, 7 runs (108 to 109 atoms): 45 to 152 s each on one H200.", "r²SCAN relaxations and elastic bands in our DFT code, for a guest in a void, 2 runs (109 atoms): 38 s each on one H100.", "searches for lower electronic states, and single points in r²SCAN, PBEsol and RPBE, in our DFT code, 2 runs (108 to 109 atoms): 48 to 135 s each on one H100.", "r²SCAN relaxation of an element's crystal in our DFT code (1 atoms): 9 s on 8 vCPUs (AMD EPYC).", "PBEsol relaxation of an element's crystal in our DFT code (1 atoms): 7 s on 8 vCPUs (AMD EPYC).", "RPBE relaxation of an element's crystal in our DFT code (1 atoms): 8 s on 8 vCPUs (AMD EPYC)."]}